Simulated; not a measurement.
{"formula": "YRh4Al3", "space_group": "R-3m", "property": "orbital make-up of the electronic states", "method": {"name": "r²SCAN, with Löwdin's projections of the states", "program": "our DFT code", "known_error": "In our tests on 61 crystals, our DFT code and VASP agreed within 0.05 eV on a centre and 1 point on a share nine times in ten, but another choice of orbitals often changes a share by 10 to 60% of itself, and typically moves a centre by 0.1 eV, or by 0.3 for an early metal's d and 0.7 for a metal's p."}, "notes": ["Our DFT code projects the states on free atoms' orbitals, made orthogonal by Löwdin's method, and our own script averages over energy, so counts and shares are approximate.", "A shell's centre is the mean energy of the middle 80% of its filled states, over all its element's atoms, and its marks are the means around their 10% and 90% points. Its count includes its share of the bonds, so a formally empty shell has one too.", "Energies are from the Fermi level, and states are counted down to −12 eV, or −17 for Y 4d and Al 3p. A shell may have gaps between its marks, so its centre is a mean and needn't be a level. Weight in a distant band can pull a mark far out, and the centre too.", "Densities of states are of both spins, and are converged to about 5%, except beside narrow peaks and in dips. Those at the Fermi level are averaged over about 0.1 eV, so beside a steep edge they take in its tail.", "The rest of the states lies in shells that aren't named, such as most elements' outer s, or in no orbital, as between the atoms. Most metals' empty p shells aren't projected on, so their neighbours' counts and shares take in part of that weight.", "The d shell of Y is wide enough to take in part of the neighbours' states, so its weight in the filled states and at the Fermi level can be too high."], "values": {"filled_shells": {"Y 4d": {"electrons_per_atom": 2.1, "centre_eV": -3.28, "lower_mark_eV": -5.9, "upper_mark_eV": -0.9}, "Rh 4d": {"electrons_per_atom": 8.5, "centre_eV": -3.01, "lower_mark_eV": -5.0, "upper_mark_eV": -1.5}, "Al 3p": {"electrons_per_atom": 2.0, "centre_eV": -4.02, "lower_mark_eV": -7.1, "upper_mark_eV": -1.1}}, "states_at_the_fermi_level_per_eV_per_atom": 0.24, "mean_states_per_eV_per_atom_in_ranges_from_the_fermi_level": {"−1.5 to 0 eV": 0.38, "−0.3 to 0 eV": 0.21, "0 to 0.3 eV": 0.29, "0 to 1.5 eV": 0.43}, "shares_at_the_fermi_level_percent": {"Rh 4d": 49, "Al 3p": 28, "Y 4d": 12, "the rest": 11}, "states_at_the_fermi_level_per_eV_per_atom_of_its_element": {"Y 4d": 0.23, "Rh 4d": 0.24, "Al 3p": 0.18}}, "structure": {"cell": {"a": 4.323, "c": 22.201}, "sites": [["Y", "3a", 0, 0, 0], ["Rh", "6c", 0, 0, 0.1296], ["Rh", "6c", 0, 0, 0.3878], ["Al", "3b", 0, 0, 0.5], ["Al", "6c", 0, 0, 0.2436]], "relaxed_in": "r²SCAN", "starting_structure": "a calculated one from the Alexandria database"}, "ground_state": {"method": "r²SCAN", "program": "our DFT code", "energy_above_hull_meV_per_atom": 69, "magnetic_order": "none"}, "notes_on_the_results": {"notes": ["Within 1.5 eV of the Fermi level the density of states, per eV and atom and averaged over about 0.1 eV, is highest (0.75) at the lower end of that range. Within 1.5 eV of the Fermi level it is lowest (0.15) at −0.40 eV."]}, "run_times": {"this_property": ["Our DFT code, r²SCAN single point with density of states (8 atoms, 10×10×10 k-mesh, 18×18×18 k-mesh for the density of states): 21 s on 16 vCPUs (AMD EPYC)."]}}